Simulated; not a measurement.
{"formula": "SrBi2B4O10", "space_group": "P-1", "property": "Bader charges", "method": {"name": "r²SCAN, with Bader's analysis of the density", "program": "our DFT code", "known_error": "In our tests on over 100 crystals, our DFT code's and VASP's mean charges of an element differed by 0.01 e in the median, and by about 0.3 e at most, in perchlorates, where our DFT code's match a calculation with all the electrons."}, "notes": ["Sites are numbered by element in the order of the structure's list, and are given only where an element's atoms differ by 0.05 e or more.", "A Bader charge is not an oxidation state: in a salt it's usually smaller, and in an alloy it also counts how the atoms share the space.", "Our own script averages the atoms' charges, and gives any maximum of the density on a bond between two like atoms of a non-metal or metalloid to those atoms.", "The values leave out spin–orbit coupling.", "The remaining notes are on the crystal's structure and ground state.", "With spin–orbit coupling a gap in r²SCAN is usually too narrow, so it needn't be nearer the real one than the gap without."], "values": {"mean_charges_e": {"Sr": 1.68, "Bi": 2.0, "B": 2.42, "O": -1.53}, "charges_of_unlike_sites_e": {"Bi1": 1.94, "Bi2": 2.05, "O1": -1.43, "O2": -1.52, "O3": -1.63, "O4": -1.56, "O5": -1.63, "O6": -1.51, "O7": -1.26, "O8": -1.65, "O9": -1.63, "O10": -1.52}, "mean_basin_volumes_Å3": {"Sr": 16.6, "Bi": 19.3, "B": 1.5, "O": 14.9}}, "structure": {"cell": {"a": 6.814, "b": 6.896, "c": 9.823, "alpha": 96.16, "beta": 109.12, "gamma": 101.61}, "sites": [["Sr", "2i", 0.0344, 0.3488, 0.166], ["Bi", "2i", 0.2653, 0.8613, 0.3361], ["Bi", "2i", 0.3017, 0.4775, 0.5978], ["B", "2i", 0.1542, 0.8921, 0.6326], ["B", "2i", 0.2005, 0.1998, 0.8248], ["B", "2i", 0.3975, 0.7042, 0.073], ["B", "2i", 0.4136, 0.2498, 0.0956], ["O", "2i", 0.0595, 0.317, 0.7493], ["O", "2i", 0.0824, 0.6842, 0.6056], ["O", "2i", 0.1149, 0.985, 0.7516], ["O", "2i", 0.211, 0.6681, 0.0947], ["O", "2i", 0.2202, 0.2085, 0.982], ["O", "2i", 0.2513, 0.9941, 0.5517], ["O", "2i", 0.3553, 0.6073, 0.4142], ["O", "2i", 0.3964, 0.7269, 0.933], ["O", "2i", 0.4125, 0.2799, 0.8176], ["O", "2i", 0.4226, 0.2774, 0.2363]], "relaxed_in": "r²SCAN", "starting_structure": "a calculated one from the Materials Project"}, "ground_state": {"method": "r²SCAN", "program": "our DFT code", "energy_above_hull_meV_per_atom": 0, "magnetic_order": "none"}, "notes_on_the_results": {"notes": ["The remaining notes are on the crystal's structure and ground state.", "Without spin–orbit coupling, a wide gap in r²SCAN of an oxide of Bi is typically within about 10% of the measured edge of absorption."]}, "run_times": {"this_property": ["Our DFT code, r²SCAN single point with Bader charges (34 atoms, 120 k-points): 31 s on 16 vCPUs (AMD EPYC)."]}}